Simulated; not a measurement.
{"formula": "Cs2SnI2Br4", "space_group": "I4/mmm", "property": "relaxed structure and formation energy", "method": {"name": "r²SCAN+rVV10", "program": "dft"}, "notes": ["The values with spin–orbit coupling rest on a further run, with no atom moved. All the others leave it out.", "The hull is built from a list of measured and predicted phases of these elements, in the same method. Most of those were relaxed by a learned potential and then loosely by DFT, which in a few left the potential's cell as it was.", "The formation energy is relative to bcc Cs, grey Sn, solid I₂ and solid Br₂.", "Our list of phases has no other structure of this formula, so none was compared.", "With spin–orbit coupling a gap in r²SCAN+rVV10 is usually too narrow, so it needn't be nearer the real one than the gap without."], "caution": "Some of these results are doubtful; see the notes after them.", "structure": {"cell": {"a": 7.928, "c": 10.844}, "sites": [["Cs", "4d", 0, 0.5, 0.25], ["Sn", "2a", 0, 0, 0], ["I", "4e", 0, 0, 0.2616], ["Br", "8h", 0.2355, 0.2355, 0]], "relaxed_in": "r²SCAN+rVV10", "before_relaxation": {"source": "a calculated one, made by putting other elements into a structure from the Materials Project or the Crystallography Open Database and relaxing it with the learned potential PET-OMat", "space_group": "Immm", "cell": {"a": 8.199, "b": 8.348, "c": 11.287}, "sites": [["Cs", "4i", 0, 0, 0.2494], ["Sn", "2b", 0, 0.5, 0.5], ["I", "4j", 0.5, 0, 0.2549], ["Br", "8n", 0.2697, 0.2266, 0]]}}, "values": {"formation_energy_eV_per_atom": -1.325, "energy_above_hull_meV_per_atom": 8, "cohesive_energy_eV_per_atom": 2.86, "band_gap_eV": 0.95, "gap_is_direct": true, "least_direct_gap_eV": 0.95, "density_g_per_cm3": 4.67, "volume_Å3_per_atom": 37.86, "magnetic_order": "none", "formation_energy_with_spin_orbit_eV_per_atom": -1.32, "band_gap_with_spin_orbit_eV": 0.78, "least_direct_gap_with_spin_orbit_eV": 0.78, "dimensions_of_bonding": 3, "is_polar": false, "nearest_neighbours_Å": {"Sn–Br": 2.64, "Sn–I": 2.84, "Cs–Br": 3.9}, "neighbours": {"Cs": "8 Br at 3.90 Å and 4 I at 3.97 Å [CsBr₈I₄ cuboctahedron]", "Sn": "4 Br at 2.64 Å and 2 I at 2.84 Å [SnBr₄I₂ octahedron]", "I": "1 Sn at 2.84 Å and 4 Cs at 3.97 Å", "Br": "1 Sn at 2.64 Å and 4 Cs at 3.90 Å"}, "lowest_mixture_of_other_formulas": [{"formula": "Cs2SnBr6", "space_group": "Fm-3m", "share_of_atoms": 0.667, "formation_energy_eV_per_atom": -1.459, "structure_is_from": "the Materials Project"}, {"formula": "Cs2SnI6", "space_group": "Fm-3m", "share_of_atoms": 0.333, "formation_energy_eV_per_atom": -1.08, "structure_is_from": "the Materials Project"}], "energy_above_that_mixture_meV_per_atom": 8}, "measured": ["Measured on Cs2SnI2Br4 (alloy, Fm-3m): band gap 1.63 eV (film, from diffuse reflectance spectra).", "Measured on Cs2SnI2Br4 (alloy, Fm-3m): optical gap 1.63 eV (film, UV-vis-NIR absorption edge)."], "notes_on_the_results": {"notes": ["DFT reaches this structure both by itself and after a learned potential has taken the relaxation's first steps. No distortion of lower symmetry was looked for, except any that an order of spins or orbitals brings, so the crystal may be unstable against one.", "The crystal's relaxation began in space group Immm with 9 atoms in the primitive cell, and ended within 0.03 Å of the higher symmetry of space group I4/mmm.", "No moments survive from a start with parallel spins.", "The band gap is direct, at Γ.", "At its size, the gap in r²SCAN+rVV10 is typically 20 to 40% too narrow, by our tests, and can be under half the real one."], "on_the_method": {"known_error": "On compounds with a large volume per atom in our tests, it missed measured formation enthalpies by 0.06 eV per atom and volumes by 1.7% on average. Its competing phases and elements may have used any of our builds. Put on one zero, their energies agreed within 0.13 meV per atom in nine of ten, but about one magnetic run in fifty ended in another state."}}, "run_times": {"relaxation_and_ground_state": ["r²SCAN+rVV10 single point, 3 runs (9 atoms): from 11 s (48 k-points) to 16 s (3×3×3 k-mesh, spin-polarised) on 4 vCPUs (Intel Xeon), summing to 41 s.", "r²SCAN+rVV10 relaxation, 3 runs (9 atoms): from 8 s (16 k-points, 5 steps) to 15 s (3×3×3 k-mesh, 7 steps) on 4 vCPUs, summing to 33 s.", "r²SCAN+rVV10 relaxation, 2 runs (9 atoms): 6 s (4×4×4 k-mesh, 6 steps) and 8 s (5×5×5 k-mesh, 2 steps) on 16 vCPUs.", "r²SCAN+rVV10 single point with band energies (9 atoms, 4×4×4 k-mesh, bands at 92 k-points): 9 s on 16 vCPUs (Intel Xeon).", "r²SCAN+rVV10 single point with band energies (9 atoms, 4×4×4 k-mesh, bands at 4 k-points): 12 s on 4 vCPUs (Intel Xeon).", "r²SCAN+rVV10+SOC single point with band energies, 2 runs (9 atoms, 48 k-points): 7 s (with a search for the band edges over many further k-points) and 9 s (bands at 9 k-points) on 16 vCPUs.", "Together these used 16 vCPU-minutes."]}}